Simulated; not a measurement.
{"formula": "La2O3", "space_group": "P-3m1", "property": "point defect", "of": {"defect": "interstitial Si"}, "method": {"name": "HSE06 supercell at one k-point, with the atoms relaxed from where r²SCAN left them after a search in PBEsol, and corrected for its size, with r²SCAN's changes of energy in a larger supercell of 120 atoms", "program": "VASP 6.6.1, with our DFT code for the band gap and the permittivities, and pydefect 0.10.1 for the correction", "known_error": "This sort of defect wasn't checked systematically, but donors' levels deeper than 0.1 eV were 0.3 eV from measured ones on average, and anion vacancies' 0.5 eV; those tests had no larger supercell and no relaxation in the hybrid. This method failed a later check on impurities of many sorts, though it would have passed without the cases in Ge. It missed 11 of 52 measured levels, and we allowed at most a fifth. With each missed one put at a band edge, it was off by 17% of the gap on average, and a guess of mid-gap by 24%. That leaves out 54 more, which it hadn't settled or hadn't been run for. Of the 33 in hosts other than Ge it missed 2, and was off by 9%, against that guess's 24%."}, "notes": ["Charges from +4 to 0 were calculated, in a supercell of 60 atoms whose images lie 10.0 Å apart. There, at one mean-value k-point, away from Γ, VASP relaxed 22 defect structures with PBEsol, and then, with r²SCAN, the best at each charge that the defect held. A relaxation stops, often at its first step in the second functional, once it is predicted to gain under 4 meV more in the first or 8 meV in the second, and that gain is counted. One that runs out of steps may have up to 50 meV left. The size correction (after Kumagai and Oba) uses a static permittivity of 26 to 27 by axis.", "Each charge's spin was chosen at a k-point that splits degenerate levels, and in PBEsol unless another came close there, so a higher one may be the true one. Only its likeliest places were calculated, so a lower one may have been missed. Only the nearest neighbours are listed, so longer bonds may be left out.", "The remaining notes are on the crystal's structure and ground state.", "The gap in r²SCAN is typically 20 to 30% too narrow, by our tests."], "caution": "Some of these results are doubtful; see the notes after them.", "structure": {"cell": {"a": 3.935, "c": 6.126}, "sites": [["La", "2d", "1/3", "2/3", 0.2461], ["O", "1a", 0, 0, 0], ["O", "2d", "1/3", "2/3", 0.6461]], "relaxed_in": "r²SCAN", "starting_structure": "a calculated one from the Materials Project"}, "values": {"host_band_gap_eV": 5.28, "stable_charges": [4, 2, 0], "further_charges_may_be_stable": true, "transition_levels": [{"charges": "+4/+2", "above_valence_band_eV": 3.28, "below_conduction_band_eV": 1.99}, {"charges": "+2/0", "above_valence_band_eV": 4.23, "below_conduction_band_eV": 1.05}]}, "ground_state": {"method": "r²SCAN", "program": "our DFT code", "energy_above_hull_meV_per_atom": 0, "magnetic_order": "none"}, "notes_on_the_results": {"notes": ["VASP then relaxed the perfect cell and five of the defect's structures in HSE06, on the same lattice. The perfect cell's atoms moved by up to 0.01 Å, which gained 0.01 eV, and the defect's structures were given the same moves beforehand. The valence-band top is the perfect cell's highest level, moved by r²SCAN's step from its k-point to the true top. The gap of 5.28 eV is HSE06's by our DFT code on r²SCAN's structure, less the 0.01 eV by which relaxing narrowed it at the cell's k-point.", "With r²SCAN, VASP also relaxed the states that are stable or nearly so in a larger supercell, of 120 atoms whose images lie 13.6 Å apart, and corrected them likewise. That changed their energies by +0.05 eV at +4, +0.02 eV at +3, −0.02 eV at +2, −0.09 eV at +1 and −0.06 eV at 0. HSE06 wasn't run in that cell, and its energies at those charges are given the same changes.", "As the Fermi level rises through the gap, the defect's charge goes from +4 to +2, then 0. (+4/+2) lies 3.28 eV above the valence-band top and 1.99 eV below the conduction-band bottom. It takes more than one electron at once (negative U), and there the charge +3 lies 0.62 eV higher. (+2/0) lies 4.23 eV above the valence-band top and 1.05 eV below the conduction-band bottom. It takes more than one electron at once (negative U), and there the charge +1 lies 0.33 eV higher. No negative state was found to be stable in the gap.", "Counting from the valence-band top, the study from r²SCAN's energies, in HSE06's gap of 5.29 eV on r²SCAN's structure, has (+4/+2) at 3.07 eV; (+2/0) at 4.17 eV.", "At a charge of +2, it has 3 O at 1.71 Å, and one La atom has moved 0.9 Å away from it. At a charge of 0, it has 2 O at 1.76 Å. At a charge of +4, it has 4 O at 1.63 Å, and 3 O atoms have moved 0.7 Å towards it.", "The defect's own relaxation in HSE06 gained 0.03 eV at +4, 0.03 eV at +3, 0.02 eV at +2, 0.02 eV at +1 and 0.02 eV at 0.", "The following capture's numbers are only for information, and aren't settled, since one of its two states isn't counted as stable. At a charge of 0 the defect can capture a hole from the valence-band top, which frees 3.90 eV. The atoms then move, by 2.0 amu^½ Å in mass-weighted distance, and give 0.76 eV to phonons, so the emission peaks at 3.13 eV. Of that relaxation, 0.36 eV is the correction for the cell's size, mostly for the ions' polarisation beyond it. The motion and its forces are only those within the cell. By the forces that set off that motion, the phonons' mean energy is 58 meV, and so the Huang–Rhys factor is 13. That makes the band 0.50 eV wide at half its height in the cold, and 0.55 eV at 300 K. The two states' parabolas cross 3.2 eV up, which is the classical barrier to capture without light. Any error in HSE06's gap passes into these energies. This capture is at the level (+1/0), 3.90 eV above the valence-band top and 1.38 eV below the conduction-band bottom. That isn't among the levels above, since the state at a charge of +1 misses being stable by 0.33 eV where it comes nearest. In that state, with one unpaired electron and 64% of the atoms' spin on one Si and two La, it has 2 O at 1.71 Å.", "Much of the conduction-band bottom lies on La, whose 4f levels r²SCAN misplaces, so the defect's levels are less sure than usual. No run was made at a negative charge, since the search stops where PBEsol shows no level of the defect's own for more electrons, so such a state isn't ruled out.", "HSE06 often makes so wide a gap too narrow, by a few tenths of an eV or, in the widest, by over 2 eV, so levels may lie further from one edge or both than is given, and one just inside the true gap may be missed.", "The functionals r²SCAN, HSE06 and DD-RSH-CAM agree that this defect can turn positive (a donor level), and that it is stable at a charge of +4, +2 and 0. A level counts here however deep it is, and needn't dope the crystal. Further charges may be stable in each. Of the levels that can be compared, (+4/+2) differs most: r²SCAN, HSE06 and DD-RSH-CAM put it 58%, 62% and 66% of the way up their gaps, and differ by 8% of the gap. These results aren't independent: each hybrid starts from r²SCAN's structures and spins and tries no other charge, and r²SCAN takes HSE06's band edges."]}, "run_times": {"this_property": ["Our DFT code, r²SCAN single point (5 atoms, 144 k-points): 5 s on 4 vCPUs (AMD EPYC).", "Our DFT code, HSE06 single point with band energies (5 atoms, 75 k-points, bands at 7 k-points): 27 s on 16 vCPUs (AMD EPYC).", "Our DFT code, r²SCAN single point with band energies (5 atoms, 288 k-points, bands at 4 k-points): 5 s on 4 vCPUs (AMD EPYC).", "Our DFT code, r²SCAN DFPT Γ-point phonons, permittivity and Born charges with their ground state (5 atoms, 144 k-points, further k-points of its own for the field's response): 17 s on 4 vCPUs (AMD EPYC).", "pydefect, finite-size charge corrections, 30 runs: 1 to 3 s each on 4 vCPUs, summing to 62 s.", "Its runs, timed or not, include those on the perfect crystal, and the semilocal search for the defect's structures."]}}